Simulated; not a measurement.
{"formula": "MoRh3", "space_group": "P6_3/mmc", "property": "surface energy and work function", "of": {"face": "(1 0 -1 1)", "termination": "MoRh, with 2 Rh at 1.07 Å beneath it as cut"}, "method": {"name": "r²SCAN on a slab", "program": "dft", "known_error": "In our r²SCAN tests, work functions were 0.2 eV too low on average and up to 0.7 (37 faces of 16 crystals), and five elements' mean surface energies within 21% of measurement; compounds' are untested."}, "notes": ["The surface stress is rough: in our test on one face of a metal, it went from 0.8 to 1.9 N/m with the mesh and the thickness.", "The cut breaks 28.5 Mo–Rh (2.68 to 2.73 Å) and 28.5 Rh–Rh (2.68 to 2.73 Å) bonds per nm², for the two new faces together.", "The slab is bare and stoichiometric. A learned potential (PET-OMat) chose its cut and starting positions, from which r²SCAN relaxed it. A reconstruction may have been missed, and no other thickness was tried."], "structure": {"cell": {"a": 5.459, "c": 4.339}, "sites": [["Mo", "2c", "1/3", "2/3", 0.25], ["Rh", "6h", 0.8333, 0.6666, 0.25]], "relaxed_in": "r²SCAN", "starting_structure": "a measured one from the Crystallography Open Database", "slab": {"atoms": 32, "thickness_A": 12.8, "surface_cell": {"a": 5.46, "b": 6.97, "gamma": 67.0}}}, "values": {"surface_energy_J_per_m2": 2.94, "work_function_eV": 4.52, "tensile_surface_stress_averaged_over_directions_N_per_m": 2.8, "outer_atoms_move_out_from_slab_middle_A": {"Mo": -0.25, "Rh": -0.11}}, "ground_state": {"method": "r²SCAN", "program": "dft", "energy_above_hull_meV_per_atom": 0, "magnetic_order": "none"}, "notes_on_the_results": {"notes": ["Another cut of this face gives 2.9 J/m²."]}, "run_times": {"this_property": ["The learned potential PET-OMat, first guess at the structure, which DFT may not use (8 atoms): 6 s on 4 vCPUs (AMD EPYC).", "The learned potential PET-OMat, screening and relaxations of candidate slabs, 3 runs (at most 112 atoms): from 35 s (1 face) to 1.9 min (12 faces) on 16 vCPUs, summing to 3.4 min.", "r²SCAN relaxation in a fixed cell, 4 runs (cell with vacuum): from 37 s (24 atoms, 49 k-points, 4 steps) to 3.4 min (32 atoms, 49 k-points, 6 steps) on 16 vCPUs (AMD EPYC), summing to 6.8 min.", "r²SCAN single point, 4 runs (cell with vacuum): from 12 s (24 atoms, 100 k-points) to 60 s (32 atoms, 100 k-points) on 16 vCPUs (AMD EPYC), summing to 2.5 min.", "r²SCAN single point, 3 runs (8 atoms): from 19 s (1,500 k-points) to 80 s (1,820 k-points) on 4 vCPUs (AMD EPYC), summing to 2.8 min.", "Together these used 3.5 vCPU-hours.", "These runs were for 4 cuts of its faces together."]}}